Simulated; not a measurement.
{"film": "amorphous Ga–Zn oxide (Ga:Zn = 1:2)", "defect": "one added H", "method": "Plane-wave PAW DFT in VASP 6.6.1, with the potentials In_d, Ga_d_GW, Zn, O and H, at 450 eV, in a periodic amorphous cell of about 72 metal atoms, made self-consistent at the one k-point (¼, ¼, ¼). Each run begins with a rough one in PBEsol, which in a charged cell gives a BRMIX warning, as it starts from neutral atoms. Every run is a single point at a structure that r²SCAN relaxed in our DFT code, in a cell that a learned potential had quenched. A defect's structure is a minimum from a search about one site. It needn't be the lowest there, nor its charge the stable one. The cell has one defect for about 100 O, and a uniform background cancels any charge. Its O are matched to the perfect film's by the least movement, which also names any vacant site, and a distance from the defect is from the nearest of that site and its H. r²SCAN and LAK are meta-GGAs, and HSE06 is a screened hybrid. A shift is a core electron's binding energy, as XPS sees it, less its element's mean in the perfect cell. An initial-state shift has no hole, and is that of the depth of r²SCAN's 1s level, for the metals too. A shift with the hole comes from the cost in total energy of taking an electron from one atom's O 1s, In 3d, Ga 2p or Zn 2p shell and out of the cell, while the valence electrons relax, without spin, and the atoms and the other core electrons are held. That cost less the 1s level's depth is set against its mean over eight O, or two atoms of that metal, drawn at random from the perfect cell, and the difference is added to the initial-state shift. A defect's cell is aligned with the perfect one on the levels of the half of the atoms that lie furthest from the defect. The atoms described are any hydroxyl's O, the nearest metal to any H on metal and, where electrons are trapped, the nearby metal or pair of metals whose spheres gain most s electrons in r²SCAN. Beside an H, those must also match the metals that hold the electrons in our DFT code. If that leaves no O or no metal, the most changed one is added, which is that within 4 Å whose 1s level the defect moves most, up or down. In, Ga and Zn count as bonded to O within 2.65, 2.35 and 2.5 Å, and to H within 2.45, 2.2 and 2.25, and H to O within 1.3.", "film's_making": "The film is modelled by 7 cubic, periodic and stoichiometric cells of 156 atoms, with no surface and no hydrogen of their own. A learned potential cooled each from a melt, at 30 K/ps from 1,900 to 700 K, at no pressure. Most compositions were cooled more slowly, but those like this one then tend to crystallise. 1 more of this film's cells was dropped for beginning to crystallise. r²SCAN relaxed the cells to zero pressure, though a cube keeps a shear stress of about 1 GPa, and aged them: it put a vacancy (neutral, and +2) or a proton at each O, or a hydride beside each metal atom, relaxed, undid that and relaxed again, and kept any form that was over 0.04 eV lower with no O–O or metal–metal bond. A wider search can still find lower ones. A sputtered or ALD film isn't made so, and its structure may differ.", "known_errors": "An initial-state shift can have the wrong sign beside a defect: in our first 450 or so defects, r²SCAN's hole added 0.4 to 1.0 eV at a hydroxyl, and took 0.3 to 1.0 eV from a metal with trapped electrons, 0.2 ± 0.1 from a hydride's metal and 0.1 ± 0.2 from an O beside a vacancy. Beside a charged defect that was alone, with no free carriers, the shifts would be roughly 0.2 eV higher for each positive charge and lower for each negative one, which can be 100% of them, and that isn't added. The few drawn atoms leave the zero of the shifts with a hole unsure by about 0.04 eV, or 8% of a shift of 0.5 eV. In five defects' cells, a cutoff of 600 eV or four k-points moved r²SCAN's shifts by at most 0.01 eV, or 2% of their mean size. Between gases, such shifts were within about 5% of those of PySCF with all electrons, though each metal had only two or three gases. No larger cell was tried, and no second code has repeated a film.", "lab_check": "Against hydroxyls' measured O 1s shifts in eight crystalline hydroxides and oxyhydroxides, r²SCAN's were 14% (0.16 eV) off on average, mostly too small, which passes our bar of 25%. LAK's and HSE06's were 12% off. In amorphous InGaZnO₄, ZnGa₂O₄ and ZnAl₂O₄, seven separations of O 1s from a metal's line, less the same in that metal's own oxide, were 92% (0.23 eV) off in r²SCAN, which misses that bar, though the sources themselves scatter by 0.1 to 0.3 eV. The shifts of metal–metal bonds in GaSe and InSe had the right sign and were 33% too small, but are too few for a test. No shift at a vacancy or a hydride was checked.", "series": "XPS shifts: added H atoms in amorphous Ga–Zn oxide (Ga:Zn = 1:2)", "cell": {"name": "cell 5, site 113", "atoms_with_no_defect": "Ga24 Zn48 O84", "side_Å": 12.67, "film's_density_g/cm³": 5.14}, "charge": "−1", "hydrogen_is": "a hydroxyl", "atoms_within_4_Å_of_the_defect_or_described_below,_by_their_numbers_in_this_cell,_xyz_in_Å": "H 156: 0.00 0.00 0.00; O 134: 0.28 -0.34 0.88; O 113: 0.25 0.17 -2.07; Ga 14: 1.70 -1.51 0.26; Zn 28: -1.41 -1.31 1.49; Zn 71: 0.64 1.27 2.18; Zn 32: -0.68 1.88 -1.80; O 132: -1.85 2.17 -0.22; O 129: 2.81 -0.27 -0.52; O 108: -2.80 -0.56 0.41; O 105: 1.03 -2.52 -1.08; Zn 44: 2.06 0.93 -2.02; O 153: 0.41 2.98 1.31; O 80: 1.14 2.68 -1.60; O 142: -1.48 -3.01 0.34; O 136: -1.29 1.47 2.78; Ga 7: -1.43 2.80 1.46; Ga 8: -3.34 1.11 -0.52; Ga 22: 0.03 -0.99 -3.44; O 107: -2.72 0.57 -2.29; Zn 56: -0.72 -3.39 -1.43; O 75: 2.34 -2.57 1.64; O 114: -1.39 -2.16 -3.01; Ga 9: 1.14 3.94 -0.14; Zn 36: 0.29 6.18 -0.56", "about_this_form": ["A wider search in r²SCAN has since found a lower form at this site and charge.", "Its H is bonded as at charge +1, and metals nearby trap the two further electrons. Except in Ga-rich films with no In, such forms nearly always lie over their site's form at +1 in HSE06, even with the Fermi level at the conduction edge.", "The film doesn't go back once this defect is undone, so its changes include a lasting rearrangement."], "atoms": [{"line": "O 1s of atom 134", "is": "a hydroxyl's O", "neighbours_(and_how_many_O_each_metal_has)": "Ga at 1.94 Å (4 O), Zn at 2.04 Å (4 O), Zn at 2.10 Å (4 O); H at 0.983 Å", "from_the_defect_Å": 0.98, "in_the_perfect_film": "Ga at 1.88 Å (4 O), Zn at 1.96 Å (4 O), Zn at 1.97 Å (4 O), Zn at 2.17 Å (4 O)", "moved_from_there_Å": 0.12, "initial-state_shift_in_r²SCAN_eV": 1.74, "of_which_the_change_from_the_perfect_film_eV": 1.3, "shift_with_the_hole_eV": {"r²SCAN": 2.36, "LAK": 2.47, "HSE06": 2.43}}, {"line": "Ga 2p of atom 9", "is": "a metal with a share of the trapped electrons", "neighbours": "O at 1.87, 1.89 and 1.93 Å; nearest metal Zn at 2.43 Å", "from_the_defect_Å": 4.1, "in_the_perfect_film": "O at 1.83, 1.84, 1.84 and 1.87 Å; nearest metal Zn at 2.86 Å", "moved_from_there_Å": 0.52, "s_electrons_gained_in_r²SCAN": 0.1, "initial-state_shift_in_r²SCAN_eV": -0.5, "of_which_the_change_from_the_perfect_film_eV": -0.29, "shift_with_the_hole_eV": {"r²SCAN": -0.96, "LAK": -1.0, "HSE06": -1.05}}, {"line": "Zn 2p of atom 36", "is": "a metal with a share of the trapped electrons", "neighbours": "O at 1.96, 2.06 and 2.15 Å; nearest metal Ga at 2.43 Å", "from_the_defect_Å": 6.21, "in_the_perfect_film": "O at 1.89, 1.90, 2.01 and 2.05 Å; nearest metal Zn at 2.84 Å", "moved_from_there_Å": 0.32, "s_electrons_gained_in_r²SCAN": 0.07, "initial-state_shift_in_r²SCAN_eV": 0.16, "of_which_the_change_from_the_perfect_film_eV": 0.36, "shift_with_the_hole_eV": {"r²SCAN": -0.37, "LAK": -0.39, "HSE06": -0.49}}], "other_atoms_within_4_Å": {"columns": "the atom (and its neighbours), its distance from the defect in Å, its initial-state shift in r²SCAN, and the change in that from the perfect film, in eV", "rows": ["O 113 (GaZn2) 2.09 -0.36 0.32", "Ga 14 (4 O) 2.29 0.28 0.47", "Zn 28 (4 O) 2.44 0.30 0.24", "Zn 71 (4 O) 2.60 0.17 0.29", "Zn 32 (5 O, was 4 O) 2.69 0.07 0.08", "O 132 (Ga2Zn) 2.86 0.05 -0.02", "O 129 (GaZn3) 2.87 0.04 0.26", "O 108 (GaZn3) 2.88 -0.30 0.03", "O 105 (GaZn2) 2.93 -0.51 0.28", "Zn 44 (4 O) 3.03 -0.03 0.30", "O 153 (Ga2Zn) 3.28 -0.13 -0.26", "O 80 (GaZn3) 3.32 -0.05 0.18", "O 142 (GaZn3) 3.37 0.12 0.03", "O 136 (Ga2Zn) 3.40 0.03 0.14", "Ga 7 (4 O) 3.47 0.23 0.00", "Ga 8 (5 O) 3.56 -0.07 0.10", "Ga 22 (4 O) 3.58 0.11 0.20", "O 107 (Ga3Zn, was Ga3) 3.60 0.43 0.09", "Zn 56 (5 O, was 4 O) 3.74 -0.01 -0.09", "O 75 (Ga2Zn) 3.84 0.36 0.18", "O 114 (Ga2Zn2) 3.96 0.68 -0.14"]}, "initial-state_shifts_in_r²SCAN_of_the_cell's_83_O_other_than_a_hydroxyl's": {"mean_change_from_the_perfect_film_of_the_12_within_4_Å_eV": 0.09, "greatest_eV": {"here": 0.75, "at_the_same_sites_in_the_perfect_film": 0.82}, "number_over_+0.8_eV": {"here": 0, "at_the_same_sites_in_the_perfect_film": 1}}, "rough_addition_to_the_shifts_beside_the_defect_if_it_were_alone,_with_no_background_or_free_carriers,_as_a_point_charge_in_the_film's_calculated_static_permittivity_eV": -0.25, "mean_seconds_for_one_hole_on_16_vCPUs,_with_the_last_two_starting_from_r²SCAN's_orbitals": {"the start in PBEsol": 201, "r²SCAN": 268, "LAK": 290, "HSE06": 2017}, "run_times": ["r²SCAN ground state, with core levels and field gradients, in VASP, 2 runs (156 to 157 atoms): 519 to 606 s each on 16 vCPUs (AMD EPYC).", "single points with a core hole in r²SCAN, then LAK, then HSE06, in VASP, 3 runs (157 atoms): 2,095 to 3,206 s each on 16 vCPUs (AMD EPYC, Intel Xeon).", "LAK ground state, with core levels and field gradients, in VASP (157 atoms): 541 s on 16 vCPUs (Intel Xeon).", "HSE06 ground state, with core levels and field gradients, in VASP (157 atoms): 2,761 s on 16 vCPUs (AMD EPYC)."]}